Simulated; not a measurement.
{"formula": "InAs3O9", "space_group": "Cc", "property": "orbital make-up of the electronic states", "method": {"name": "r²SCAN, with Löwdin's projections of the states", "program": "our DFT code", "known_error": "In our tests on 61 crystals, our DFT code and VASP agreed within 0.05 eV on a centre and 1 point on a share nine times in ten, but another choice of orbitals often changes a share by 10 to 60% of itself, and typically moves a centre by 0.1 eV, or by 0.3 for an early metal's d and 0.7 for a metal's p."}, "notes": ["Our DFT code projects the states on free atoms' orbitals, made orthogonal by Löwdin's method, and our own script averages over energy, so counts and shares are approximate.", "A shell's centre is the mean energy of the middle 80% of its filled states, over all its element's atoms, and its marks are the means around their 10% and 90% points. Its count includes its share of the bonds, so a formally empty shell has one too.", "What a shell has below the lowest energy that is counted, as in the 2s bands of N, O and F, is left out, so its count can be short.", "Energies are from the valence-band top, and states are counted down to −12 eV, or −17 for In 5s and As 4s. A shell may have gaps between its marks, so its centre is a mean and needn't be a level. Weight in a distant band can pull a mark far out, and the centre too.", "The shares of the highest filled and the lowest empty state are means over any states that are degenerate with them. Those within 0.3 eV can differ, since a flatter band nearby can outweigh that state.", "The rest of the states lies in shells that aren't named, such as most elements' outer s, or in no orbital, as between the atoms.", "These states are calculated without spin–orbit coupling, which would split In 5p.", "The remaining notes are on the crystal's structure and ground state.", "The gap in r²SCAN is typically 20 to 30% too narrow, by our tests."], "values": {"filled_shells": {"In 5s": {"electrons_per_atom": 0.5, "centre_eV": -5.56, "lower_mark_eV": -8.2, "upper_mark_eV": -2.1}, "In 5p": {"electrons_per_atom": 0.7, "centre_eV": -3.81, "lower_mark_eV": -6.5, "upper_mark_eV": -1.3}, "As 4s": {"electrons_per_atom": 0.5, "centre_eV": -8.75, "lower_mark_eV": -10.9, "upper_mark_eV": -5.0}, "As 4p": {"electrons_per_atom": 1.2, "centre_eV": -4.74, "lower_mark_eV": -8.3, "upper_mark_eV": -1.8}, "O 2p": {"electrons_per_atom": 4.9, "centre_eV": -2.23, "lower_mark_eV": -6.3, "upper_mark_eV": -0.4}}, "shares_within_0.3_eV_of_the_valence_band_top_percent": {"O 2p": 97, "As 4p": 1, "the rest": 2}, "shares_within_0.3_eV_of_the_conduction_band_bottom_percent": {"As 4s": 33, "O 2p": 27, "In 5s": 20, "In 5p": 2, "As 4p": 1, "the rest": 18}, "shares_of_the_highest_filled_state_percent": {"O 2p": 97, "As 4p": 1, "the rest": 2}, "shares_of_the_lowest_empty_state_percent": {"As 4s": 34, "O 2p": 26, "In 5s": 21, "the rest": 18}}, "structure": {"cell": {"a": 14.085, "b": 6.863, "c": 10.037, "beta": 128.02}, "sites": [["In", "4a", 0, 0.2338, 0], ["As", "4a", 0.1374, 0.4209, 0.8239], ["As", "4a", 0.2591, 0.0596, 0.7786], ["As", "4a", 0.3616, 0.393, 0.6772], ["O", "4a", 0.0302, 0.3335, 0.8267], ["O", "4a", 0.0985, 0.4853, 0.1458], ["O", "4a", 0.1301, -0.0002, 0.0969], ["O", "4a", 0.2202, 0.4024, 0.4793], ["O", "4a", 0.2457, 0.2408, 0.8896], ["O", "4a", 0.3417, 0.1062, 0.423], ["O", "4a", 0.3522, 0.161, 0.7378], ["O", "4a", 0.3628, 0.4449, 0.2987], ["O", "4a", 0.4773, 0.3903, 0.6751]], "relaxed_in": "r²SCAN", "starting_structure": "a calculated one from the Alexandria database"}, "ground_state": {"method": "r²SCAN", "program": "our DFT code", "energy_above_hull_meV_per_atom": 22, "magnetic_order": "none"}, "run_times": {"this_property": ["Our DFT code, r²SCAN single point with density of states (26 atoms, 5×5×5 k-mesh, 10×10×10 k-mesh for the density of states): 3.0 min on 16 vCPUs (AMD EPYC)."]}}